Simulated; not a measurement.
{"formula": "Sr3V2O8", "space_group": "R-3m", "property": "Seebeck coefficient against doping and temperature", "of": {"carriers": "holes"}, "method": {"name": "Boltzmann equation at a constant relaxation time, on HSE06's bands with spin–orbit coupling, as our own script fitted them to its levels and r²SCAN's", "program": "The DFT code and BoltzTraP2 26.3.1", "known_error": "In our only tests with gaps over 1 eV in r²SCAN, on three oxides and TiCoSb, whose gaps reach 2.2 eV, it fell short of all 14 measured coefficients, typically by a third."}, "notes": ["BoltzTraP2 interpolated the bands from 258 k-points that symmetry leaves distinct, and misses further points near the edges by about 2 meV.", "Each mass is that of one parabolic band with as many holes and the same conductivity or Seebeck coefficient.", "The values without an axis are for grains of all orientations side by side.", "While one sign of carrier conducts, the coefficient depends on how the relaxation time changes with energy, and not on its length. The second set of values has scattering in proportion to the density of states, which in doped crystals missed measurements by more, nearly always falling short, and sometimes had the wrong sign.", "Doping only moves the Fermi level in the static crystal's bands, which is crude at 10²¹ per cm³. Phonon drag and polarons are left out, and whether the crystal can be so doped or so heated isn't calculated.", "The remaining notes are on the crystal's structure and ground state.", "In our tests on thirteen oxides of pentavalent V, the gap in r²SCAN was from 13% narrower than the measured one to 30% wider, and more often wider."], "caution": "Some of these results are doubtful; see the notes after them.", "structure": {"cell": {"a": 5.609, "c": 20.119}, "sites": [["Sr", "3a", 0, 0, 0], ["Sr", "6c", 0, 0, 0.202], ["V", "6c", 0, 0, 0.4061], ["O", "6c", 0, 0, 0.3219], ["O", "18h", 0.1659, 0.8341, 0.5652]], "relaxed_in": "r²SCAN", "starting_structure": "a calculated one from the Open Quantum Materials Database"}, "values": {"net_doping_per_cm3": [1e+18, 1e+19, 1e+20, 1e+21], "seebeck_coefficient_microvolt_per_K": {"300 K": [747, 549, 352, 167], "600 K": [815, 617, 419, 222], "900 K": [845, 647, 448, 250]}, "seebeck_coefficient_with_scattering_by_density_of_states_microvolt_per_K": {"300 K": [671, 473, 282, 126], "600 K": [776, 577, 380, 190], "900 K": [816, 618, 420, 223]}, "seebeck_coefficient_by_axis_microvolt_per_K": {"a": {"300 K": [738, 540, 344, 160], "600 K": [809, 610, 412, 216], "900 K": [842, 644, 445, 247]}, "c": {"300 K": [775, 577, 379, 188], "600 K": [832, 634, 435, 236], "900 K": [853, 654, 456, 256]}}, "conductivity_over_relaxation_time_1e18_per_ohm_m_s": {"300 K": [0.011, 0.11, 1.1, 10], "600 K": [0.009, 0.09, 0.9, 8.6], "900 K": [0.0072, 0.072, 0.72, 6.9]}, "conductivity_over_relaxation_time_by_axis_1e18_per_ohm_m_s": {"a": {"300 K": [0.013, 0.13, 1.2, 11], "600 K": [0.0097, 0.097, 0.97, 9.1], "900 K": [0.0076, 0.076, 0.75, 7.2]}, "c": {"300 K": [0.0077, 0.077, 0.77, 8.1], "600 K": [0.0076, 0.076, 0.76, 7.5], "900 K": [0.0064, 0.064, 0.64, 6.2]}}, "fermi_level_below_the_valence_band_top_eV": {"300 K": [-0.15, -0.09, -0.03, 0.04], "600 K": [-0.37, -0.25, -0.13, 0.0], "900 K": [-0.61, -0.43, -0.25, -0.06]}, "conductivity_mass_in_electron_masses": {"300 K": [2.6, 2.6, 2.6, 2.7], "600 K": [3.1, 3.1, 3.1, 3.3], "900 K": [3.9, 3.9, 3.9, 4.1]}, "seebeck_mass_in_electron_masses": {"300 K": [7.1, 7.1, 7.2, 7.2], "600 K": [6.0, 6.0, 6.0, 5.8], "900 K": [5.1, 5.1, 5.1, 4.9]}, "highest_power_factor_over_relaxation_time_1e10_W_per_m_K2_s": {"300 K": 29, "600 K": 42, "900 K": 43}, "doping_at_that_power_factor_per_cm3": {"300 K": 1e+21, "600 K": 1e+21, "900 K": 1e+21}, "seebeck_coefficient_at_that_power_factor_microvolt_per_K": {"300 K": 167, "600 K": 222, "900 K": 250}, "gap_of_these_bands_eV": 5.29}, "ground_state": {"method": "r²SCAN", "program": "dft", "energy_above_hull_meV_per_atom": 0, "magnetic_order": "none"}, "notes_on_the_results": {"notes": ["The bands are r²SCAN's, corrected by a fit to HSE06's own levels at 40 k-points. Near the edges the fit misses a point that is left out of it by about 7 meV, on average.", "The bands have a gap of 5.29 eV, against a gap of 4.09 eV in r²SCAN with spin–orbit coupling.", "Within 0.3 eV of their top, the valence bands have maxima at Γ (one valley), at the zone-boundary point k = (0, 0, 1.5) (one valley, shared by 2 bands, 0.01 eV lower), at the zone-boundary point k = (0, 0, 1.5) (one valley, 0.04 eV lower), at the zone-boundary point k = (0, 0, 1.5) (one valley, 0.27 eV lower) and further off at other points. Here k is in the reciprocal axes of the conventional cell. Valleys with a barrier of under 15 meV between them count as one.", "The highest power factor is sought among the dopings of 10¹⁷ to 10²¹ per cm³ that give the coefficient the carriers' own sign, and leave the Fermi level within 0.5 eV of the gap. At 300, 600 and 900 K it is still rising at one of those limits.", "The remaining notes are on the crystal's structure and ground state.", "The crystal's relaxation began in space group C2 with 13 atoms in the primitive cell, and ended within 0.03 Å of the higher symmetry of space group R-3m."]}, "run_times": {"this_property": ["r²SCAN+SOC single point with band energies, 5 runs (13 atoms, 48 k-points): from 15 s (bands at 10 k-points) to 46 s (bands at 114 k-points) on 16 vCPUs (AMD EPYC), summing to 2.5 min.", "Gaussian-process model of a hybrid's correction to the bands, 3 runs: 2 s each on 4 vCPUs (AMD EPYC), summing to 6 s.", "HSE06+SOC single point with band energies, 2 runs (13 atoms, 3×3×3 k-mesh, light settings): 2.6 min (bands at 12 k-points) and 3.0 min (bands at 18 k-points) on 16 vCPUs (AMD EPYC).", "BoltzTraP2, band interpolation and Boltzmann transport (13 atoms, 12 bands, 258 irreducible k-points): 5 s on 4 vCPUs (AMD EPYC).", "BoltzTraP2, band interpolation and search for valleys (13 atoms, 12 bands, 258 irreducible k-points): 3 s on 4 vCPUs (AMD EPYC).", "Together these used 2.2 vCPU-hours."]}}